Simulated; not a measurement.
{"film": "amorphous In–Ga–Zn oxide (In:Ga:Zn = 3:2:1)", "defect": "an added H₂ molecule", "method": "Plane-wave PAW DFT in our DFT code, at the one k-point (¼, ¼, ¼) and at the film's own fixed lattice. r²SCAN found the structures, with the middle of a smooth cutoff at 330 eV in the searches and then at 540 eV. HSE06, DD-PBE0 and HISS are single points at those structures, at 510 eV. DD-PBE0 has 1/ε∞ = 0.267 of exact exchange, by the film's calculated ε∞, and HISS is a double range-separated hybrid. An even number of electrons was relaxed without spin, and then tested for a lower magnetic state in r²SCAN, but in the hybrids only at saddles with a narrow gap. \"HSE06, relaxed\" is no single point, but has each structure converged again in HSE06. At each charge DFT relaxed starting structures about the site, and for a full shell that stayed there a learned potential proposed more. The lowest form at the site was taken, which needn't be the lowest in the cell. Where hops were searched, it then settled, step by step, into any lower minimum that it reaches with its electrons kept, either over less than 0.2 eV or, if that minimum is no hop away, by a way no higher than its lowest hop. Values are for the settled form unless they say otherwise. Only intact H₂ was searched, and a split pair may lie lower. Its turning is treated as a harmonic vibration, which is crude in a wide void. A formation energy has the Fermi level at the conduction edge, counts O from ½O₂ and H from ½H₂ at rest, and has Kumagai and Oba's correction for a charge's images. A level (q/q′) is the Fermi level at which those charges tie. Levels are counted from the same method's conduction edge in the perfect cell, with its atoms at rest, so a negative one is in the gap and a positive one in the band. A hop moves an O or H by over 1.5 Å to another site, or changes what an H is bonded to. It keeps any trapped electrons at every minimum and saddle on its way, and in r²SCAN has a barrier back of at least 0.15 eV. Its barrier is r²SCAN's highest saddle over the start, with no zero-point energy or correction for images. Where it has several, those within 0.1 eV of that one were tested too, and some lower ones, as where its prefactor is large. Its rate adds the waiting time over any of them that lengthens the wait by a quarter or more in some method. An untested one may still be the slowest. A rate is along that one way, and counts no time in any minimum but the start. A hop's end may fall further. A single hop may be undone, so these aren't the activation energies of diffusion. Rates are from harmonic transition-state theory with quantum modes and no thermal expansion, times Skodje and Truhlar's tunnelling factor for a parabolic barrier. A prefactor is one saddle's rate divided by exp(−barrier/kT), so it includes the zero-point energy, which the barrier leaves out. Every method's rate has r²SCAN's prefactor, in which any other mode within 15 cm⁻¹ of zero counts as 15. A site that has no such form, as one that traps nothing, has no value. A hop is a site's lowest of its sort in r²SCAN, even where the defect would sooner ionise. A site has no value where none of that sort was converged, and may have none where its search suggests a lower one, so those that have one needn't be typical. Nor has it one in a method in which the hop is shallow, with a filled level at its start or a counted saddle over the conduction edge or within 0.3 eV of it. Two sites of a cell that give the same values, as where they lead to one form, count once. Each quantity is over the sites that have it in all the methods shown, and a method that lacks over a fifth of its sites isn't shown. Sites are grouped by the metals about the vacant site, the hydroxyl's O or the hydride, and for a level about the O that was taken out.", "film's_making": "The film is modelled by 8 cubic, periodic and stoichiometric cells of 174 atoms, with no surface and no hydrogen of their own. A learned potential cooled each from a melt, at 10 K/ps from 1,900 to 700 K, at no pressure. r²SCAN relaxed the cells to zero pressure, though a cube keeps a shear stress of about 1 GPa, and aged them: it put a vacancy (neutral, and +2) or a proton at each O, or a hydride beside each metal atom, relaxed, undid that and relaxed again, and kept any form that was over 0.04 eV lower with no O–O or metal–metal bond. A wider search can still find lower ones. A sputtered or ALD film isn't made so, and its structure may differ.", "known_errors": {"levels": "At 34 sites r²SCAN's search was repeated with twice the effort and another seed. Of their 60 forms, 49 kept their energy within 0.05 eV. Seven came out lower, by up to 0.4 eV (about 30% of r²SCAN's gap), and four higher, by up to 0.75. Forms in five compositions were relaxed again in cells eight times as large, in r²SCAN at the lower cutoff and with no new search. Some bare vacancies then gave their electrons to the band, and fell by 0.4 to 1.5 eV (30% of r²SCAN's gap or more), so the small cell can hold forms that a film wouldn't. They were all three neutral ones whose filled level lay within 0.3 eV of the conduction edge, three of 13 from there to 0.7, and seven of nine at +1 within 0.6, but none of 13 deeper forms. With electrons kept at the defect, 39 levels moved by 0.05 eV (root mean square; 4% of that gap), and 81 formation energies by 0.06, but 20 others, in which more than five atoms move over 0.5 Å, by 0.18 (15%). At the same structures, 16 r²SCAN levels differed in VASP by 0.04 eV, and 40 formation energies by 0.07 (root mean squares; 3 and 5% of the gap). From each method's conduction edge, 29 levels lay on average 0.57 eV higher in r²SCAN than in the RPA with G₀W₀'s edge, and 0.40 higher in HSE06 (19 and 14% of G₀W₀'s gap). DD-PBE0's and HISS's differed from the RPA's by 2 and 5% of it (root mean squares), though their gaps are 17% wider.", "hops": "At 34 sites r²SCAN's search was repeated with twice the effort and another seed. Of their 50 lowest barriers, 37 stayed within 0.05 eV. The rest moved by a median of 24%, and three several-fold, mostly as the defect began in another form. At the full cutoff and with opposite finite differences, 12 hops' r²SCAN prefactors moved by 0.08 of a decade (root mean square; 20%), but the harmonic approximation itself wasn't tested. Converged again in cells eight times as large, in r²SCAN at the lower cutoff, 61 barriers moved by 0.10 eV (root mean square; 12% of their mean), and most where the defect rearranges the film widely. Nine more had saddles whose filled level lay over r²SCAN's conduction edge or within 0.3 eV of it, and at least four of those ionised. Even with their electrons kept at the defect, the nine fell by 25% on average (17% in HSE06 at those structures), and two by over 75%. At the same structures, 31 r²SCAN barriers differed in VASP by 0.05 eV (root mean square; 6%). Against the RPA at the same structures, 36 barriers of defects with H were on average 12% lower in r²SCAN, and 7 to 8% in HSE06 and DD-PBE0, while HISS's scattered by 12%. For 24 of bare vacancies, the root mean square difference was 5% in HSE06 and DD-PBE0, 10% in r²SCAN and 14% in HISS."}, "lab_check": {"levels": "We found no measured energy of H₂ in such a film, so that is unchecked. In crystalline ZnO, r²SCAN's harmonic H–H stretch was 1.4% under the one that measured lines imply.", "hops": "We found no measured barrier or rate that is known to be this defect's, so these values are unchecked. Models of films' anneals and transistors' drift that were built on like calculations have missed their tests against measurements."}, "density_g/cm³": 6.15, "sites": "8 in 8 cells, each chosen beside its cell's widest void", "mean_gap_eV": {"r²SCAN": 1.33, "HSE06": 2.41, "DD-PBE0": 3.27, "HISS": 3.34, "HSE06, relaxed": 2.49}, "the formation energy at charge 0, where H₂ stays whole, in eV": {"sites": 8, "mean": {"r²SCAN": 0.18, "HSE06": 0.28, "DD-PBE0": 0.27, "HISS": 0.22, "HSE06, relaxed": 0.29}, "standard_deviation": {"r²SCAN": 0.12, "HSE06": 0.12, "DD-PBE0": 0.12, "HISS": 0.12, "HSE06, relaxed": 0.12}, "least": {"r²SCAN": -0.01, "HSE06": 0.08, "DD-PBE0": 0.07, "HISS": 0.03, "HSE06, relaxed": 0.08}, "most": {"r²SCAN": 0.33, "HSE06": 0.43, "DD-PBE0": 0.42, "HISS": 0.38, "HSE06, relaxed": 0.43}}, "the barrier of the lowest hop found at charge 0 (from H₂ to one H on metal and a hydroxyl), in eV": {"sites": 8, "mean": {"r²SCAN": 0.56, "HSE06": 0.55, "DD-PBE0": 0.56, "HISS": 0.63, "HSE06, relaxed": 0.55}, "standard_deviation": {"r²SCAN": 0.16, "HSE06": 0.16, "DD-PBE0": 0.16, "HISS": 0.18, "HSE06, relaxed": 0.16}, "least": {"r²SCAN": 0.24, "HSE06": 0.23, "DD-PBE0": 0.24, "HISS": 0.28, "HSE06, relaxed": 0.23}, "most": {"r²SCAN": 0.73, "HSE06": 0.72, "DD-PBE0": 0.73, "HISS": 0.83, "HSE06, relaxed": 0.72}}, "log10 of the rate per second of the lowest hop found at charge 0 (from H₂ to one H on metal and a hydroxyl), at 100 °C": {"sites": 8, "mean": {"r²SCAN": 5.4, "HSE06": 5.5, "DD-PBE0": 5.3, "HISS": 4.3, "HSE06, relaxed": 5.4}, "standard_deviation": {"r²SCAN": 2.3, "HSE06": 2.2, "DD-PBE0": 2.2, "HISS": 2.5, "HSE06, relaxed": 2.2}}, "log10 of the rate per second of the lowest hop found at charge 0 (from H₂ to one H on metal and a hydroxyl), at 250 °C": {"sites": 8, "mean": {"r²SCAN": 7.3, "HSE06": 7.3, "DD-PBE0": 7.2, "HISS": 6.5, "HSE06, relaxed": 7.3}, "standard_deviation": {"r²SCAN": 1.7, "HSE06": 1.6, "DD-PBE0": 1.7, "HISS": 1.9, "HSE06, relaxed": 1.7}}, "log10 of the rate per second of the lowest hop found at charge 0 (from H₂ to one H on metal and a hydroxyl), at 400 °C": {"sites": 8, "mean": {"r²SCAN": 8.3, "HSE06": 8.4, "DD-PBE0": 8.3, "HISS": 7.7, "HSE06, relaxed": 8.3}, "standard_deviation": {"r²SCAN": 1.3, "HSE06": 1.3, "DD-PBE0": 1.3, "HISS": 1.5, "HSE06, relaxed": 1.3}}, "the barrier of the lowest hop found at charge 0 (H₂ moves to another place), in eV": {"sites": 7, "mean": {"r²SCAN": 0.94, "HSE06": 0.91, "DD-PBE0": 0.91, "HISS": 0.91, "HSE06, relaxed": 0.91}, "standard_deviation": {"r²SCAN": 0.4, "HSE06": 0.42, "DD-PBE0": 0.41, "HISS": 0.43, "HSE06, relaxed": 0.42}, "least": {"r²SCAN": 0.35, "HSE06": 0.32, "DD-PBE0": 0.32, "HISS": 0.31, "HSE06, relaxed": 0.32}, "most": {"r²SCAN": 1.42, "HSE06": 1.44, "DD-PBE0": 1.43, "HISS": 1.51, "HSE06, relaxed": 1.44}}, "log10 of the rate per second of the lowest hop found at charge 0 (H₂ moves to another place), at 100 °C": {"sites": 6, "mean": {"r²SCAN": -0.9, "HSE06": -0.6, "DD-PBE0": -0.6, "HISS": -0.7, "HSE06, relaxed": -0.6}, "standard_deviation": {"r²SCAN": 6.7, "HSE06": 6.9, "DD-PBE0": 6.8, "HISS": 6.8, "HSE06, relaxed": 6.9}}, "log10 of the rate per second of the lowest hop found at charge 0 (H₂ moves to another place), at 250 °C": {"sites": 6, "mean": {"r²SCAN": 2.9, "HSE06": 3.2, "DD-PBE0": 3.2, "HISS": 3.1, "HSE06, relaxed": 3.2}, "standard_deviation": {"r²SCAN": 5.0, "HSE06": 5.1, "DD-PBE0": 5.0, "HISS": 5.1, "HSE06, relaxed": 5.1}}, "log10 of the rate per second of the lowest hop found at charge 0 (H₂ moves to another place), at 400 °C": {"sites": 6, "mean": {"r²SCAN": 5.0, "HSE06": 5.2, "DD-PBE0": 5.2, "HISS": 5.2, "HSE06, relaxed": 5.2}, "standard_deviation": {"r²SCAN": 4.0, "HSE06": 4.1, "DD-PBE0": 4.1, "HISS": 4.1, "HSE06, relaxed": 4.1}}}